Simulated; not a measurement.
{"formula": "Cs3TlNp2Se6", "space_group": "C2/m", "property": "Mössbauer parameters", "of": {"nucleus": "237Np"}, "method": {"name": "r²SCAN+rVV10", "program": "dft", "known_error": "In our tests its isomer shifts missed 6 measured ones by 6 mm/s on average, of a range of 92."}, "notes": ["The parameters are for atoms at rest. They are calculated with harder PAW data than usual. Velocities are for the γ ray of 59.54 keV. The coupling is eQVzz, for the ground level's tabulated quadrupole moment Q of +3886 mb (Stone, IAEA, INDC(NDS)-0833, 2021).", "The isomer shift is against NpAl₂, from the density at the nucleus by a straight line that is fitted to the measured shifts of 6 sites. So few sites, of which only one is in a metal, make the known error itself unsure. The one of Np(VI) was missed by 16 mm/s when it was left out of the fit. We haven't compared this nucleus's calculated couplings with measured ones.", "Spin–orbit coupling is left out, which can move the gradients at and beside Tl and Np. In our tests it moved some heavy elements' by next to nothing, and Bi's in Bi₂Se₃ by over half.", "The gradients are those of the magnetic state, whose order, uneven filling of the orbitals or slight distortion can give a site a gradient or an asymmetry that the structure's symmetry forbids.", "The remaining notes are on the crystal's structure and ground state.", "A partly filled 5f shell has several states in r²SCAN, and a calculation can end in one that is up to 0.1 eV per atom above the lowest, with another gap and another ranking of the magnetic orders.", "The ground state's moments on neptunium are the spins alone, without the orbital moments that spin–orbit coupling brings. The real moments on neptunium, and their order, may be quite different, or they may vanish.", "r²SCAN puts the filled 5f levels of neptunium too high and the empty ones too low, so the real gap may be much wider than r²SCAN's.", "With spin–orbit coupling a gap in r²SCAN+rVV10 is usually too narrow, so it needn't be nearer the real one than the gap without.", "r²SCAN+rVV10 can choose the wrong magnetic order, or give one to a crystal that really has none."], "values": {"sites": {"Np": {"isomer_shift_mm_per_s": 1, "quadrupole_coupling_mm_per_s": null}}}, "structure": {"cell": {"a": 20.53, "b": 4.318, "c": 9.759, "beta": 107.69}, "sites": [["Cs", "2a", 0, 0, 0], ["Cs", "4i", 0.3509, 0, 0.6645], ["Tl", "2c", 0, 0, 0.5], ["Np", "4i", 0.3286, 0, 0.1653], ["Se", "4i", 0.1734, 0, 0.6439], ["Se", "4i", 0.1809, 0, 0.0446], ["Se", "4i", 0.4654, 0, 0.2457]], "relaxed_in": "r²SCAN+rVV10", "starting_structure": "a calculated one from the Alexandria database"}, "ground_state": {"method": "r²SCAN+rVV10", "program": "dft", "energy_above_hull_meV_per_atom": 15, "magnetic_order": "antiferromagnetic"}, "notes_on_the_results": {"notes": ["At Np the calculation gives a quadrupole coupling eQVzz of +21.33 mm/s, from Vzz = +10.9 at 77° to its shortest bond (to Se) and η = 0.43, with Vzz in 10²¹ V/m².", "No quadrupole coupling is given as a value, since the f shell may be partly filled, and this calculation can't be relied on for which of its orbitals are filled.", "No hyperfine field is given, since at Np it usually comes mostly from the 5f electrons' orbital moment, which needs spin–orbit coupling."]}, "run_times": {"this_property": ["r²SCAN+rVV10 single point with electric field gradients (12 atoms, 120 k-points, spin-polarised, 800 eV cutoff): 17 min on 16 vCPUs (Intel Xeon)."]}}